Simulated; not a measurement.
{"defect": "a regular Hf atom, as a place where a carrier may trap itself", "place": "0.7 Å into the amorphous SiO₂ from interface 2, the first interface of SiO₂ with HfO₂", "stack": "HfO₂/SiO₂ on Si₀.₇₅Ge₀.₂₅(001)", "series": ["regular sites of one stack as traps, in a stack of HfO₂/SiO₂ on Si₀.₇₅Ge₀.₂₅(001)"], "model": "The clean cell has 289 atoms and is 10.9 × 10.9 Å in the plane. It repeats 16 Å of Si₀.₇₅Ge₀.₂₅, 6 Å of amorphous SiO₂, 10 Å of amorphous HfO₂ and 6 Å of amorphous SiO₂, with no vacuum. The cell is a periodic stack of 16 Å of Si₀.₇₅Ge₀.₂₅(001), at Si's r²SCAN lattice in the plane, and 10 Å of amorphous HfO₂, of about 9.5 g/cm³, with 6 Å of amorphous SiO₂ between them on each side. The alloy is ordered, and its outermost plane on each face is all Si. The channel's two faces have 24 Si–O and 4 Si–H bonds, and 2 Si–Si between their own atoms. The film has just enough oxygen to close every shell. The learned potentials NEP89 and PET-MAD melted the film and cooled it over about 160 ps, with restraints that kept the faces' chosen bonds, the layers and a small dipole, and kept it from crystallising. It was chosen from several such quenches for a clean gap and a weak field in the channel, in r²SCAN, as HfO₂/SiO₂ on Si(001), whose elements were then changed. r²SCAN made and undid 12 defects in it, to let it settle, and relaxed its atoms and its period. A real interface has many local structures, and this is only one model.", "method": "Plane-wave PAW DFT in our DFT code, with waves that fade out about a cutoff of 510 eV and end at 561, the one k-point (¼, ¼, ¼) and 0.01 eV of Gaussian smearing. The meta-GGA r²SCAN and the screened hybrid HSE06 each relaxed all the atoms, at a fixed lattice. The learned potential PET-MAD, which knows no charge, relaxed 32 starts near this site and proposed 2 forms. Rough neutral single points, and then the relaxed states' orbitals, suggested which charges could be stable with the Fermi level between about -1.6 and 2.5 eV on HSE06's scale below. No charge past ±4 was tried, nor past ±2 in a cell that differs from the clean one only by an O atom or an added H. r²SCAN relaxed the likeliest forms, and some that were built by rule, with the charge 0, −1 or −2. In each charge that it held, it also relaxed any new form among the lowest two that another learned potential found from those forms and 32 or more distortions. That search had two rounds, whose starts and forms are counted together, repeats included. The second had more and other distortions, and handed up to twice as many forms to r²SCAN. HSE06 relaxed the lowest of them and further starts, with the charge 0, −1 or −2. Each charge's lowest state was then solved again, in every functional, with a free spin and a search for lower electronic states. A charge counts only if it stays at the defect. Its periodic images are removed by this study's own solution of Komsa and Pasquarello's model, with a Gaussian charge and a fitted dipole between layers of calculated permittivity, lined up at the far atoms. As a check, HSE06 relaxed each state again in a cell of twice the area, without that search. A layer's band edges are calculated apart, in the same functional on a k-mesh, and lined up by the potential at its inner atoms. They are the bulk material's, and lack a thin layer's confinement, though a monolayer's are those of the lone sheet. A crystal's have r²SCAN's shift from spin–orbit coupling, which nothing else has, and a glass's lie in the tails of its bands. No energy has vibrations or temperature.", "known_errors": "Against 10 measured levels of dangling bonds at Si and SiC under SiO₂, HSE06 was 0.58 eV off on average (28% of the gap). That failed our check, as it did no better between like cases than predicting no change. On Si its +1/0 levels were on average 0.31 eV too low (28%), and its 0/−1 levels 0.13 eV too high (12%). On SiC those of a C adatom over a second-layer C, which may not be the measured centre, were 2.01 eV too high (62%). Against 46 measured levels of main-group defects in bulk crystals, placed in the middle of such stacks' channels, HSE06 gave a value for 43, and was 0.13 eV off on average (7% of the gap). That missed our marks, but beat predicting no change between like cases. Against 24 measured levels of transition metals placed likewise, HSE06 was 0.18 eV off on average (13% of the gap). That passed our check. Against 9 measured levels in insulators, which are less surely assigned, HSE06 gave a value for 7, and was 0.54 eV off on average (8% of the insulator's calculated gap), mostly too low. That missed our marks, but beat predicting no change between like cases. Against 36 measured valence offsets at insulators, HSE06 was 0.73 eV off on average (36% of their size), mostly too low. That missed our marks, but beat predicting no change between like cases. HSE06's isotropic hyperfine couplings were a median of 22% from 9 measured ones. That missed our marks, but beat predicting no change between like cases. This stack's HSE06 barrier for holes from amorphous HfO₂ into amorphous SiO₂, as a mean over its interfaces, is 0.54 eV (53%) under the median of 2 laboratories' measurements. A 4×4 k-mesh moved r²SCAN's formation energies of seven defects by up to 0.03 eV (about 1%) in a stack on Si that is 12 Å wide, and a Si vacancy's by 0.18 eV (about 5%) in one of 11 Å. The search for forms had one round unless the method says two, and it can miss a lower one, above all in a glass. After one round, a harder search put some charge over 0.1 eV lower in r²SCAN in 18 of 70 random defects, by 0.55 eV on average (19% of those formation energies) and up to 1.3. After two, a third round did so in 8 of 50 others, by 0.47 eV on average (23% of those formation energies) and up to 1.0. A state with fewer than two unpaired electrons had our DFT code's light search for lower electronic states, and its standard one lowered none of 180 such states. In 139 defects, VASP's r²SCAN levels on the same structures differed by 0.02 eV on average (0.8% of the first layer's HSE06 gap).", "notes": ["The clean stack has this site as it stands, so the formation energies are only those of charging or reshaping it.", "The defect may have further levels in its own layer's wider gap, since a charge whose orbital lies in the bands of Si₀.₇₅Ge₀.₂₅ can't be kept on it here.", "At a level outside the gap of Si₀.₇₅Ge₀.₂₅, one of the two charges would in time give its carrier to those bands. It stays at the defect here, since this thin cell's gap is wider or its own atoms hold it."], "conventions": "Edges, levels and orbitals count from each functional's own valence edge of Si₀.₇₅Ge₀.₂₅, where that layer comes nearest to the defect. A formation energy has the Fermi level there. Atoms keep their numbers in the clean stack. The near atoms' places count from the defect's centre, with z across the layers. Each is at its periodic image nearest that, so a bond may cross the cell's edge. An IAO charge is an atom's charge in our DFT code's intrinsic atomic orbitals. A distortion includes any shift of whole layers against each other, which so small a cell can exaggerate.", "the_site_in_the_clean_stack_in_HSE06": {"atoms": [{"atom": "Hf140", "bonds_angstrom": ["O 1.958", "O 2.011", "O 2.016", "O 2.029", "O 2.181"], "iao_charge": 1.69}]}, "band_edges_eV": {"HSE06": {"Si₀.₇₅Ge₀.₂₅": {"valence": 0.0, "conduction": 0.91}, "amorphous SiO₂": {"valence": -3.81, "conduction": 3.66}, "amorphous HfO₂": {"valence": -3.45, "conduction": 2.1}}, "HISS": {"Si₀.₇₅Ge₀.₂₅": {"valence": 0.0, "conduction": 1.17}, "amorphous SiO₂": {"valence": -4.35, "conduction": 4.2}, "amorphous HfO₂": {"valence": -3.9, "conduction": 2.45}}, "TASK": {"Si₀.₇₅Ge₀.₂₅": {"valence": 0.0, "conduction": 0.84}, "amorphous SiO₂": {"valence": -3.56, "conduction": 4.93}, "amorphous HfO₂": {"valence": -3.18, "conduction": 2.13}}, "r²SCAN": {"Si₀.₇₅Ge₀.₂₅": {"valence": 0.0, "conduction": 0.57}, "amorphous SiO₂": {"valence": -3.2, "conduction": 3.16}, "amorphous HfO₂": {"valence": -2.92, "conduction": 1.53}}, "G₀W₀ from HSE06, in the bulk crystal, on HSE06's scale, with no like correction to the defect's levels": {"known_error": "G₀W₀'s edges aren't shown to be better than the hybrids'. It has no vertex terms or vibrations, its gap of Si is 1.41 eV, or 26% over the 1.12 measured at room temperature, and a start from r²SCAN made seven crystals' gaps 6 to 15% narrower.", "Si₀.₇₅Ge₀.₂₅": {"valence": -0.55, "conduction": 0.63}}}, "lowest held charges as the Fermi level rises through the gap of Si₀.₇₅Ge₀.₂₅": {"HSE06": ["0"], "HISS": ["0"], "TASK": ["0"], "r²SCAN": ["0"]}, "charge_transition_levels": [{"charges": "0/−1", "eV": {"HSE06": 1.43, "HISS": 1.56, "TASK": 1.25, "r²SCAN": 1.12}, "against Si₀.₇₅Ge₀.₂₅": {"over the conduction edge": ["HSE06", "HISS", "TASK", "r²SCAN"]}, "in_HSE06": {"both_charges_can_be_the_lowest": true, "mass_weighted_distortion_angstrom_root_u": 6.4, "note": "The two charges differ in their bonds, so the distortion and any relaxation energy include that rebonding, which may have a barrier.", "from the edges of Si₀.₇₅Ge₀.₂₅, eV": {"over_valence": 1.43, "under_conduction": -0.52}, "from the edges of amorphous SiO₂, eV": {"over_valence": 5.24, "under_conduction": 2.23}, "from the edges of amorphous HfO₂, eV": {"over_valence": 4.88, "under_conduction": 0.67}, "at the fixed atoms of charge −1": {"vertical_level_eV": 0.03, "relaxation_energy_eV": 1.4}, "eV in a cell of twice the area": 1.42}}], "charge_states": [{"charge": "0", "formation_energy_eV": {"HSE06": 0.0, "HISS": 0.0, "r²SCAN": 0.0}, "in_HSE06": {"net_spin_moment_mu_B": 0, "atoms": [{"atom": "Hf140", "bonds_angstrom": {"O201": 1.958, "O252": 2.011, "O173": 2.016, "O286": 2.029, "O139": 2.181}, "iao_charge": 1.69, "iao_charge_in_the_clean_stack": 1.69}], "largest_move_of_a_host_atom_angstrom": {"within 5 Å": 0.0, "beyond": 0.0}, "included_correction_for_periodic_images_eV": 0.0, "near_atoms_angstrom": {"Hf140": [0.0, 0.0, 0.0], "O201": [0.67, 1.28, -1.32], "O252": [1.85, -0.24, 0.74], "O173": [-1.84, -0.57, 0.59], "O286": [-0.58, 1.46, 1.28], "O139": [0.38, -2.14, 0.21], "O277": [-0.12, -1.19, 2.75], "Si138": [1.53, 2.64, -1.05], "Hf208": [-1.55, 0.4, 2.83], "Si269": [3.2, -0.81, -0.07], "Hf230": [1.58, -2.16, 2.03], "O164": [1.07, 3.31, 0.34], "Si135": [-2.98, -1.6, 1.08], "O242": [3.03, -1.04, -1.66], "Si282": [0.38, -3.61, -0.49], "Hf182": [0.58, 2.94, 2.23], "O169": [-0.05, -3.23, -2.01]}}, "change of HSE06's formation energy in a cell of twice the area, eV": 0.0}, {"charge": "−1", "formation_energy_eV": {"HSE06": 1.43, "HISS": 1.56, "r²SCAN": 1.12}, "in_HSE06": {"net_spin_moment_mu_B": 1, "atoms": [{"atom": "Hf140", "bonds_angstrom": {"O201": 1.975, "O173": 2.019, "O252": 2.048, "O139": 2.147, "O286": 2.795}, "iao_charge": 1.33, "iao_charge_in_the_clean_stack": 1.69}], "new_bonds_angstrom": {"Hf239–O286": 2.13}, "largest_move_of_a_host_atom_angstrom": {"within 5 Å": 0.66, "beyond": 0.28}, "hirshfeld_spins": {"Hf140": 0.74}, "hyperfine_couplings_MHz": [{"atom": "Hf140", "isotope": "Hf-177", "isotropic": 905.0, "principal_values": [900.4, 906.5, 908.2]}, {"atom": "O286", "isotope": "O-17", "isotropic": -34.0, "principal_values": [-42.9, -29.6, -29.5]}, {"atom": "O252", "isotope": "O-17", "isotropic": -26.1, "principal_values": [-29.0, -25.0, -24.3]}, {"atom": "O277", "isotope": "O-17", "isotropic": -12.8, "principal_values": [-16.2, -11.1, -11.0]}], "localised_orbitals": [{"eV": 0.58, "spin": "up", "filling": 1.0, "share_on_the_near_atoms": 0.95, "largest_shares": {"Hf140": 0.65}}], "included_correction_for_periodic_images_eV": -0.09, "near_atoms_angstrom": {"Hf140": [-0.04, -0.16, -0.2], "O252": [1.83, -0.32, 0.63], "O201": [0.6, 1.38, -1.25], "O173": [-1.82, -0.47, 0.7], "O139": [0.33, -2.23, 0.23], "O286": [-1.04, 1.92, 1.37], "O277": [-0.1, -1.19, 2.8], "Hf208": [-1.51, 0.45, 2.76], "Si138": [1.48, 2.7, -0.99], "Si269": [3.21, -0.84, -0.11], "Hf230": [1.57, -2.13, 2.02], "Si135": [-2.96, -1.57, 1.1], "O164": [1.04, 3.4, 0.38], "O242": [3.06, -1.09, -1.71], "Si282": [0.39, -3.7, -0.46], "Hf182": [0.45, 3.04, 2.23], "O169": [0.0, -3.36, -2.0]}}, "change of HSE06's formation energy in a cell of twice the area, eV": -0.01, "higher_forms_without_the_electronic_search": {"r²SCAN": [{"eV_higher": 0.96, "net_spin_moment_mu_B": 1, "broken_bonds_angstrom": {"O252–Si269": 2.53}}, {"eV_higher": 1.29, "net_spin_moment_mu_B": 1, "new_bonds_angstrom": {"Hf140–O241": 2.15, "O165–Hf274": 2.3}, "broken_bonds_angstrom": {"Hf136–O165": 2.95, "O139–Hf140": 3.83, "Hf140–O252": 3.5, "O158–Hf230": 3.16}}]}}], "charges_tried_and_not_held": {"HSE06": {"−2": "an electron lay in the stack's own empty states, wholly or in part"}, "r²SCAN": {"−2": "an electron lay in the stack's own empty states, wholly or in part"}}, "agreement_of_the_functionals": {"formation_energies_of_one_sign": "1 of 1"}, "levels_in_a_second_code_eV": {"about": "Single points in VASP 6.6.1, at 600 eV in r²SCAN and 450 eV in HSE06, on the same structures, in the lowest of the spins tried and with no test of where the charge lies, with the same correction, and lined up with our DFT code's band edges by the middle of the clean cell's gap.", "r²SCAN": {"0/−1": 1.12}}, "run_times": ["r²SCAN relaxation in our DFT code (289 atoms): 197 s on 16 vCPUs (AMD EPYC).", "search of the defect's forms with the learned potential PET-MAD, 2 runs (289 atoms): 180 to 197 s each on 16 vCPUs (Intel Xeon).", "r²SCAN single point with a search for lower states in our DFT code (289 atoms): 242 s on 32 vCPUs (AMD EPYC).", "r²SCAN rough single points on the proposed forms in our DFT code (289 atoms): 43 s on 16 vCPUs (AMD EPYC).", "r²SCAN relaxation in our DFT code, 6 runs (289 atoms): 14 to 64 s each on one H100.", "relaxations with a learned potential, and not DFT, 4 runs (289 atoms): 7 to 19 s each on one shared H100.", "r²SCAN single point with a search for lower states in our DFT code, 2 runs (289 atoms): 21 to 26 s each on one H100.", "HSE06 relaxation in our DFT code (289 atoms): 642 s on 32 vCPUs (AMD EPYC).", "HSE06 single point with a search for lower states in our DFT code (289 atoms): 87 s on one H200.", "HSE06 relaxation in our DFT code, 6 runs (289 to 578 atoms): 26 to 199 s each on one H100.", "HSE06 single point with a search for lower states in our DFT code, 3 runs (289 atoms): 76 to 320 s each on one H100.", "HISS single point with a search for lower states in our DFT code, 3 runs (289 atoms): 101 to 119 s each on one H100.", "TASK single point with a search for lower states in our DFT code, 2 runs (289 atoms): 21 to 22 s each on one H100.", "TASK single point with a search for lower states in our DFT code (289 atoms): 222 s on 32 vCPUs (AMD EPYC)."]}